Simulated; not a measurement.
{"formula": "GaP", "space_group": "F-43m", "property": "a dopant's or impurity's charge states, levels and formation energy", "of": {"defect": "Er on Ga's site"}, "series": ["Guests on Ga's site in GaP (F-43m)", "Er on Ga's site in different crystals"], "results": {"r²SCAN": {"method": {"name": "r²SCAN supercell at one k-point, searched from several starting structures in PBEsol, corrected for its size, and set against HSE06's band edges, with the energies of the states that are stable or nearly so from a larger supercell of 128 atoms, with the 4f electrons of Er held in the core, as many as Er³⁺ has", "program": "VASP 6.6.1 for the supercells and the alignment of the band edges, and our DFT code for the host's permittivities, gap in HSE06 and competing phases, with our own scripts for the search, the relaxations and the size correction", "known_error": "As it's run here, against 16 measured levels of s and p elements on a site (12 in Si or Ge), this method was 0.09 eV off on average, or 7% of the gap (34% at worst), where guessing mid-gap is 31% off. That passed our mark. It gave no value for 2 more. The tests of the method as it's run here weren't blind: the calculation, and our rules for which values count, were refined after results on those cases had been seen, though nothing was fitted to them. Any level at which the 4f shell of Er gains or loses an electron is missing, and so is any charge that needs one. Formation energies were checked only for 8 interstitial 3d metals in Si, and were 0.43 eV (16%) from measured ones on average, and mostly too low.", "formation_energies": "They are VASP's, all raised by 0.07 eV, which is our DFT code's difference from it on single points at a charge of 0, each with its own elements. That is because VASP's PAW files here are lighter."}, "values": {"host_band_gap_in_HSE06_eV": 2.26, "stable_charges": [0], "transition_levels": [], "formation_energy_with_fermi_level_at_valence_band_top_eV": {"+2": 2.95, "+1": 2.53, "0": 2.4}, "formation_energy_with_fermi_level_in_mid_gap_eV": 2.4, "growth_for_these_energies": {"favours_the_defect": "most", "chemical_potentials_from_elements_at_0_K_eV": {"Er": -2.61, "Ga": 0.0}, "in_equilibrium_with": ["solid ErP from the Materials Project"]}}, "bader_charges": {"method": "Bader's partition of r²SCAN's density in our DFT code, on VASP's structures and spins, in units of e. They are usually much smaller than formal charges.", "by_the_cell's_charge": {"0": {"guest": 1.72, "atom_that_it_replaces": 0.92, "nearest_neighbours": [{"element": "P", "count": 4, "mean_charge": -1.13, "in_the_perfect_crystal": -0.92}]}}}, "second_code": {"method": "Our DFT code repeated the stable states in r²SCAN as single points on VASP's structures and spins, with its own PAW files and its own energies of the elements. It then searched each for a lower electronic state, with the spin free and the atoms held. The structures, the band edges, any change in a larger supercell and any hydrogen-like estimate are taken from the first calculation, so those aren't checked.", "formation_energy_from_the_elements_in_mid_gap": {"VASP_eV": -0.29, "dft_eV": -0.21, "difference_as_percent": 26.1}, "search_by_charge": {"0": "It found no state more than 0.05 eV lower."}}}, "HSE06": {"method": {"name": "HSE06 supercell at one k-point, with the atoms relaxed from where r²SCAN left them after a search in PBEsol, and also from where the other hybrid did, and corrected for its size, with r²SCAN's changes of energy in a larger supercell of 128 atoms, with the 4f electrons of Er held in the core, as many as Er³⁺ has", "program": "Our DFT code, after the semilocal runs in VASP 6.6.1, with our own scripts for the search, the relaxations and the size correction", "known_error": "As it's run here, against 18 measured levels of s and p elements on a site (13 in Si or Ge), this method was 0.08 eV off on average, or 9% of the gap (36% at worst), and mostly too high, where guessing mid-gap is 32% off. That passed our mark. The tests of the method as it's run here weren't blind: the calculation, and our rules for which values count, were refined after results on those cases had been seen, though nothing was fitted to them. Any level at which the 4f shell of Er gains or loses an electron is missing, and so is any charge that needs one."}, "values": {"host_band_gap_eV": 2.26, "stable_charges": [0], "transition_levels": []}}, "DD-RSH-CAM": {"method": {"name": "DD-RSH-CAM supercell at one k-point, with the atoms relaxed from where r²SCAN left them after a search in PBEsol, and corrected for its size, with r²SCAN's changes of energy in a larger supercell of 128 atoms, with the 4f electrons of Er held in the core, as many as Er³⁺ has", "program": "Our DFT code, after the semilocal runs in VASP 6.6.1, with our own scripts for the search, the relaxations and the size correction", "known_error": "As it's run here, against 16 measured levels of s and p elements on a site (13 in Si or Ge), this method was 0.10 eV off on average, or 10% of the gap (42% at worst), and mostly too high, where guessing mid-gap is 31% off. That passed our mark. It gave no value for 2 more. The tests of the method as it's run here weren't blind: the calculation, and our rules for which values count, were refined after results on those cases had been seen, though nothing was fitted to them. Any level at which the 4f shell of Er gains or loses an electron is missing, and so is any charge that needs one."}, "values": {"host_band_gap_eV": 2.31, "stable_charges": [0], "further_charges_may_be_stable": true, "transition_levels": []}}}, "agreement": "The functionals r²SCAN, HSE06 and DD-RSH-CAM agree that this defect stays neutral, with no donor or acceptor level. Further charges may be stable in DD-RSH-CAM. These results aren't independent: the hybrids start from r²SCAN's structures and spins, or from each other's, and try no other charge, and r²SCAN takes HSE06's band edges.", "formation_energy_from_the_elements_in_mid_gap": {"about": "The guest comes from its element at 0 K, and any atom that it replaces returns to its own, so no compound limits their chemical potentials. The Fermi level is in the middle of HSE06's gap, and each method has its own lowest charge there. The elements have r²SCAN's structures and magnetic orders in each method, but for weak moments and moves worth under 0.05 eV, and any change that r²SCAN found in a larger supercell is added in each. Unless it's noted otherwise, the r²SCAN and rev-vdW-DF2 values are VASP's, shifted by our DFT code's difference from it on single points in r²SCAN. The HSE06 value comes from the same code and supercells as its levels, with no dispersion forces. The rev-vdW-DF2 value comes from single points in VASP on r²SCAN's structures and spins, at each charge within 0.5 eV of the lowest in r²SCAN. HSE06's and rev-vdW-DF2's formation energies haven't been checked against measurements. The 4f electrons of Er are held in the core, in the metal too, which may move all these values alike by some tenths of an eV.", "r²SCAN": {"program": "VASP, shifted towards our DFT code", "charge": 0, "energy_eV": -0.21}, "HSE06": {"program": "our DFT code", "charge": 0, "energy_eV": -0.09, "by_charge_with_fermi_level_at_valence_band_top_eV": {"0": -0.09}}, "rev-vdW-DF2": {"program": "VASP, shifted towards our DFT code", "charge": 0, "energy_eV": 0.04}, "agreement": {"on_the_sign": "too near zero to tell", "spread_eV": 0.25, "spread_as_percent_of_the_mean_size": 221}}, "explaining_quantities": {"about": "These are for the first supercell, and the charges that came out stable, except those whose energy is only an estimate. Each functional relaxes from the last one's structure, and stops once it's predicted to gain under 8 meV more (16 in r²SCAN, after its first step), so distances may be a few hundredths of an Å off its own minimum, or still the last one's. One k-point can split bonds that should be equal, by as much as 6% for a soft centre in a narrow gap, and so a splitting of that size doesn't show a real distortion. A guest's move off its site may be false too. Orbitals are Kohn–Sham ones at the supercell's one k-point, which misses the band edges, and count from that functional's own valence-band top with no correction for the cell's charge, so they aren't transition levels. The nearest atoms needn't all be bonded.", "host_band_edges_on_r²SCAN's_structure_with_the_mean_potentials_aligned": {"r²SCAN": {"valence_band_top_eV": 0.0, "conduction_band_bottom_eV": 1.85}, "HSE06": {"valence_band_top_eV": -0.25, "conduction_band_bottom_eV": 2.01}}, "host_static_permittivity_in_r²SCAN_principal_values": [11.4, 11.4, 11.4], "r²SCAN": {"moments_and_shares": "within VASP's atomic spheres", "nearest_atoms_of_the_replaced_atom_Å": {"P": [2.36, 2.36, 2.36, 2.36]}, "by_charge": {"0": {"nearest_atoms_Å": {"P": [2.58, 2.58, 2.61, 2.64]}, "guest_off_its_site_Å": 0.22, "largest_move_of_a_host_atom_Å": 0.33, "the_cell's_moment_μB": 0, "highest_filled_orbital": {"eV": -0.12, "percent_on_the_guest": 11}, "lowest_empty_orbital": {"eV": 2.2, "percent_on_the_guest": 15}}}}, "HSE06": {"moments_and_shares": "Hirshfeld's and Voronoi's, in our DFT code", "nearest_atoms_of_the_replaced_atom_Å": {"P": [2.36, 2.36, 2.36, 2.36]}, "by_charge": {"0": {"nearest_atoms_Å": {"P": [2.57, 2.57, 2.6, 2.61]}, "guest_off_its_site_Å": 0.2, "largest_move_of_a_host_atom_Å": 0.31, "the_cell's_moment_μB": 0, "highest_filled_orbital": {"eV": -0.2, "percent_on_the_guest": 4}, "lowest_empty_orbital": {"eV": 2.63, "percent_on_the_guest": 5}}}}, "DD-RSH-CAM": {"moments_and_shares": "Hirshfeld's and Voronoi's, in our DFT code", "nearest_atoms_of_the_replaced_atom_Å": {"P": [2.36, 2.36, 2.36, 2.36]}, "by_charge": {"+1": {"is_settled": false, "nearest_atoms_Å": {"P": [2.6, 2.6, 2.65, 2.67]}, "guest_off_its_site_Å": 0.57, "largest_move_of_a_host_atom_Å": 0.52, "the_cell's_moment_μB": 1, "moment_on_the_guest_μB": 0.11, "highest_filled_orbital": {"eV": -0.16, "percent_on_the_guest": 4}, "lowest_empty_orbital": {"eV": 0.61, "percent_on_the_guest": 10}}, "0": {"nearest_atoms_Å": {"P": [2.57, 2.57, 2.6, 2.6]}, "guest_off_its_site_Å": 0.21, "largest_move_of_a_host_atom_Å": 0.31, "the_cell's_moment_μB": 0, "highest_filled_orbital": {"eV": -0.19, "percent_on_the_guest": 4}, "lowest_empty_orbital": {"eV": 2.69, "percent_on_the_guest": 5}}}}}, "structure": {"host": {"relaxed_in": "r²SCAN", "relaxed_by": "our DFT code", "cell": {"a": 5.452}, "sites": [["Ga", "4a", 0, 0, 0], ["P", "4c", 0.25, 0.25, 0.25]], "starting_structure": "a measured one from the Crystallography Open Database"}, "defect_in_r²SCAN": {"supercell_vectors_Å": [[-8.178, 0.0, 8.178], [0.0, 8.178, 8.178], [-8.178, 8.178, 0.0]], "the_16_nearest_atoms_from_the_guest_by_charge_Å": {"0": [["P", 1.49, -1.35, -1.62], ["P", -1.62, -1.34, 1.49], ["P", 1.4, 1.68, 1.41], ["P", -1.47, 1.63, -1.46], ["Ga", 2.72, -2.58, -0.07], ["Ga", -0.07, -2.58, 2.73], ["Ga", 2.7, 0.22, 2.7], ["Ga", -0.06, -2.58, -2.84], ["Ga", -2.85, -2.57, -0.06], ["Ga", 2.7, 0.21, -2.83], ["Ga", -2.83, 0.21, 2.7], ["Ga", -2.79, 0.21, -2.78], ["Ga", -0.07, 2.95, 2.68], ["Ga", 2.68, 2.95, -0.07], ["Ga", -0.06, 2.93, -2.78], ["Ga", -2.79, 2.93, -0.05]]}}}, "notes": {"on all the methods": ["Charges from +2 to −2 were calculated, in a supercell of 54 atoms whose images lie 11.6 Å apart. There, at one mean-value k-point, away from Γ, VASP relaxed 29 defect structures with PBEsol, and then, with r²SCAN, the best at each charge that the defect held. A relaxation stops, often at its first step in the second functional, once it is predicted to gain under 4 meV more in the first or 8 meV in the second (16 after its first step), and that gain is counted. One that runs out of steps may have up to 50 meV left. The size correction (after Kumagai and Oba) uses a static permittivity of 11.4. Of the structures in PBEsol, 8 began from random distortions, at charges of +1 and 0. Where PBEsol left other forms near the best there, the lowest few were relaxed in r²SCAN too. Last, three in PBEsol began from the best structure of a nearby charge. That stage found no clearly lower state that is counted.", "The 4f electrons of Er are held in the core, so any band edge, level or trapping that they would bring is left out.", "An electron that might trap itself beside it wasn't sought.", "Only the nearest neighbours are listed, so longer bonds may be left out.", "Every value leaves out spin–orbit coupling, which in r²SCAN narrows the host's gap by 0.03 eV (1%).", "The host was relaxed with its symmetry kept. On a coarser k-mesh that both codes took, VASP's gap with the supercell's PAW files differs from our DFT code's in HSE06 by +0.000 eV (+0.0%), and in DD-RSH-CAM by +0.011 eV (+0.5%).", "DD-RSH-CAM's share of exact exchange comes from the electronic permittivity in r²SCAN, and wasn't made self-consistent. Fitted to the screening in the random-phase approximation on r²SCAN's bands, its inverse range is 1.25 Å⁻¹.", "The search can still miss a lower structure. In 91 settled defects of a random sample, twelve further random starting structures at each charge that they held lowered the least energy at some Fermi level by over 0.1 eV in 11, in r²SCAN's first supercell. The median of those falls was 0.4 eV (17% of the gap), and the largest 1.9 eV. Counting unstable charges too, 27 of 424 states fell by over 0.1 eV. This record's values include no such further random structures.", "To scale any error here, 0.1 eV is 4.4% of this crystal's gap in HSE06. The tests and other runs of ours that the methods' notes cite mostly used earlier builds of the programs."], "on r²SCAN": ["Aligned by the mean electrostatic potential, HSE06's valence-band top lies 0.25 eV below r²SCAN's, and its conduction-band bottom 0.16 eV above r²SCAN's, whose gap is 1.85 eV with the supercell's settings. Unless it is said below, a deep level stays put while those edges move, so its depth changes by that edge's shift.", "With r²SCAN, VASP also relaxed the states that are stable or nearly so in a larger supercell, of 128 atoms whose images lie 15.4 Å apart, and corrected them likewise. That changed their energies by −0.14 eV at +1 and −0.07 eV at 0. The results include those changes, while the structures are the first cell's. Any other charge takes the change of the nearest one that was repeated. Counting from the valence-band top, the first cell alone gave no level in the gap.", "The defect is neutral at every Fermi level, with no level in the gap. No positive state was found to be stable in the gap (though the crossing (+1/0) lies only 0.13 eV inside the valence band).", "At a charge of 0, it has 4 P at 2.58 to 2.64 Å, where Ga had 4 P at 2.36 Å.", "At a charge of +2 it or the atoms near it can rearrange, but the best such structure that was found misses being stable by 0.55 eV where it comes nearest: it has 4 P at 2.62 to 2.72 Å, where Ga had 4 P at 2.36 Å, and lies 0.8 Å off the site.", "With the Fermi level at the valence-band top, the formation energy is 7.98 eV at a charge of −2. By these runs that charge is never stable, and in a larger cell the defect may not keep it.", "At a charge of +1, where it isn't stable, the last carriers may be the band's own, which only so small a cell holds near the defect.", "The chemical potentials rest on energies at 0 K in r²SCAN, by our DFT code, of the elements, the host and any competing phases, each relaxed within its symmetry and searched for lower magnetic states in small cells. Those phases were picked from lists of known and predicted crystals by earlier calculations and learned potentials' estimates, so one may have been missed. Unmeasured cells that seem to be only the host with a little of the guest weren't counted.", "The formation energy depends only on the difference between the two chemical potentials, and other pairs may give the same.", "In our DFT code's runs too the 4f electrons of Er were held in the core, which can put a potential that is counted from the metal some tenths of an eV off."], "on HSE06": ["Our DFT code then relaxed the perfect cell and five of the defect's structures in HSE06, on the same lattice. The perfect cell's atoms hardly moved. The valence-band top is the perfect cell's highest level, moved by HSE06's step from its k-point to the true top, and the gap of 2.3 eV is HSE06's by our DFT code.", "At each structure's end our DFT code searched for a lower electronic state, with the net spin free. The atoms were held in that search, so it can miss a state that is lower only once they have moved. For the states that count it found none more than 0.03 eV lower.", "At a charge of +2 the defect was also relaxed from the structure and spin that it has in DD-RSH-CAM, which gave the state that counts, whose gain on relaxing is from there.", "With r²SCAN, VASP also relaxed the states that are stable or nearly so in a larger supercell, of 128 atoms whose images lie 15.4 Å apart, and corrected them likewise. That changed their energies by −0.14 eV at +1 and −0.07 eV at 0. HSE06 wasn't run in that cell, and its energies at those charges are given the same changes. Any other charge takes the change of the nearest one that was repeated.", "The defect is neutral at every Fermi level, with no level found in the gap. No positive state was found to be stable in the gap (though the crossing (+1/0) lies only 0.04 eV inside the valence band). No negative state was found to be stable in the gap (though the crossing (0/−2) lies only 0.46 eV inside the conduction band).", "Counting from the valence-band top, the study from r²SCAN's energies, in the same gap, has no level in the gap.", "At a charge of 0, it has 4 P at 2.57 to 2.61 Å, where Ga had 4 P at 2.36 Å.", "At a charge of +2 it can rearrange, but the best such structure that was found misses being stable by 0.29 eV where it comes nearest: it has 4 P at 2.67 to 2.76 Å, where Ga had 4 P at 2.36 Å, and lies 0.9 Å off the site.", "The defect's own relaxation in HSE06 gained 0.02 eV at +2, 0.01 eV at +1, 0.01 eV at 0 and 0.00 eV at −2."], "on DD-RSH-CAM": ["Our DFT code then relaxed the perfect cell and four of the defect's structures in DD-RSH-CAM, on the same lattice. The perfect cell's atoms hardly moved. The valence-band top is the perfect cell's highest level, moved by DD-RSH-CAM's step from its k-point to the true top, and the gap of 2.3 eV is DD-RSH-CAM's by our DFT code. DD-RSH-CAM's share of exact exchange falls from 100% at short range to 11% at long range, which is the inverse of the crystal's electronic permittivity, and is half way between at 0.4 Å.", "A carrier is widely spread in the hybrid. In so small a cell such a hole's exchange with itself and the size correction tend to make its level too deep, and it may really be shallow. The levels beside a charge of +1 aren't settled.", "A charge of +1 isn't counted, since its last carriers are probably the band's own, which only so small a cell holds near the defect.", "At each structure's end our DFT code searched for a lower electronic state, with the net spin free. The atoms were held in that search, so it can miss a state that is lower only once they have moved. For the states that count it found none more than 0.03 eV lower.", "With r²SCAN, VASP also relaxed the states that are stable or nearly so in a larger supercell, of 128 atoms whose images lie 15.4 Å apart, and corrected them likewise. That changed their energies by −0.14 eV at +1 and −0.07 eV at 0. DD-RSH-CAM wasn't run in that cell, and its energies at those charges are given the same changes. Any other charge takes the change of the nearest one that was repeated.", "As the Fermi level rises through the gap, the defect's charge seems to go from +1 to 0. (+1/0) isn't settled, and came out 0.11 eV above the valence-band top and 2.20 eV below the conduction-band bottom. No negative state was found to be stable in the gap (though the crossing (0/−2) lies only 0.40 eV inside the conduction band).", "Counting from the valence-band top, the study from r²SCAN's energies, in HSE06's gap of 2.3 eV, has no level in the gap.", "At a charge of 0, it has 4 P at 2.57 to 2.60 Å, where Ga had 4 P at 2.36 Å. At a charge of +1, with one unpaired electron and 61% of the atoms' spin on three P and one Er, it has 4 P at 2.60 to 2.67 Å, where Ga had 4 P at 2.36 Å, and lies 0.6 Å off the site.", "The defect's own relaxation in DD-RSH-CAM gained 0.07 eV at +2, 0.03 eV at +1, 0.01 eV at 0 and 0.00 eV at −2. At a charge of +1 a carrier has a wide orbital, which in so small a cell gains up to 0.19 eV too much by exchange with itself, so it may be bound that much less."]}, "run_times": ["HSE06 single point, with a search for lower states, in our DFT code (54 atoms): 304 s on 8 vCPUs (AMD EPYC).", "HSE06 relaxation, with a search for lower states, in our DFT code, 6 runs (54 atoms): 193 to 1,020 s each on 8 vCPUs (Intel Xeon).", "HSE06 band edges of the host in our DFT code (2 atoms): 10 s on 16 vCPUs (AMD EPYC).", "DD-RSH-CAM single point, with a search for lower states, in our DFT code (54 atoms): 295 s on 8 vCPUs (AMD EPYC).", "DD-RSH-CAM relaxation, with a search for lower states, in our DFT code, 5 runs (54 atoms): 270 to 2,207 s each on 8 vCPUs (Intel Xeon).", "DD-RSH-CAM band edges of the host in our DFT code (2 atoms): 16 s on 16 vCPUs (AMD EPYC).", "HSE06 single point of a reference in our DFT code, 2 runs (2 to 4 atoms): 21 to 39 s each on 8 vCPUs (AMD EPYC).", "r²SCAN single point, with a search for lower states, in our DFT code, 2 runs (54 atoms): 47 to 119 s each on 8 vCPUs (AMD EPYC, Intel Xeon).", "r²SCAN single point of a reference in our DFT code, 2 runs (2 to 4 atoms): 4 to 5 s each on 8 vCPUs (AMD EPYC)."]}